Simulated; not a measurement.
{"material": "amorphous Ge₅Te₈₀Se₁₅", "nominal_atomic_percent": {"Ge": 5.0, "Se": 15.0, "Te": 80.0}, "how_its_cells_were_made": "A learned potential (a NEP) cooled 6 melts of about 100 atoms (starting temperature 1200 K) at 0.7 K/ps, under 0.3 GPa, and another, PET-MAD, annealed them. VASP, in r²SCAN+rVV10 without spin, then relaxed each glass's atoms and volume at 0 K. The melts were cooled under a load, which was chosen to bring six trial glasses near their measured densities. So fast a quench leaves more disorder than a real glass has, and the composition may really crystallise or unmix.", "cell": "Number 6 of 6. One cell's values scatter about the glass's.", "atoms_in_the_cell": {"Ge": 5, "Se": 15, "Te": 80}, "structure": {"method": "A learned potential's quench, last relaxed in r²SCAN+rVV10 by our DFT code.", "cubic_cell_side_angstrom": 15.2, "positions_angstrom": {"Ge": [[1.1, 14.85, 5.45], [6.16, 2.75, 6.04], [14.85, 14.58, 10.8], [1.08, 5.39, 1.38], [3.82, 1.4, 3.9]], "Se": [[0.21, 1.81, 5.5], [8.72, 9.65, 8.48], [2.79, 6.6, 2.5], [14.72, 13.12, 4.99], [8.44, 3.06, 6.66], [1.45, 14.37, 12.32], [5.15, 4.45, 4.81], [2.62, 14.58, 3.62], [13.59, 6.93, 7.91], [1.23, 5.69, 14.2], [4.81, 2.51, 8.02], [2.01, 7.82, 6.07], [5.99, 0.75, 4.71], [8.06, 12.73, 4.02], [14.72, 1.52, 9.66]], "Te": [[10.98, 8.34, 1.09], [9.83, 9.13, 4.5], [10.95, 10.49, 14.39], [7.26, 2.46, 1.87], [8.71, 11.28, 6.3], [9.91, 13.68, 9.89], [11.5, 13.09, 2.21], [12.27, 4.92, 13.16], [2.98, 8.21, 8.5], [12.99, 11.17, 9.95], [12.67, 2.56, 1.74], [11.34, 5.86, 4.96], [2.16, 14.83, 7.85], [7.01, 6.48, 1.5], [3.99, 5.58, 8.52], [10.92, 4.35, 9.15], [9.19, 4.48, 3.44], [7.73, 3.41, 14.49], [8.85, 7.15, 14.78], [13.88, 7.97, 12.32], [11.17, 1.66, 4.22], [3.68, 10.43, 13.03], [3.38, 8.49, 0.76], [0.75, 10.97, 5.81], [5.34, 4.21, 13.38], [13.05, 10.22, 2.94], [15.11, 12.82, 8.88], [5.03, 11.49, 4.32], [2.47, 10.62, 3.69], [5.83, 8.91, 2.08], [9.39, 4.6, 11.5], [7.64, 9.72, 11.95], [10.61, 1.43, 9.79], [15.02, 11.3, 1.32], [6.11, 13.64, 1.13], [1.07, 11.7, 13.34], [13.23, 5.74, 10.4], [3.67, 11.86, 9.98], [7.3, 6.15, 6.32], [0.3, 9.34, 10.61], [6.37, 2.13, 10.08], [3.98, 2.82, 1.6], [3.64, 13.99, 0.05], [9.18, 11.08, 2.42], [7.36, 13.63, 8.8], [12.77, 0.83, 8.14], [9.72, 7.34, 7.01], [0.32, 5.93, 6.57], [2.37, 2.88, 11.58], [12.55, 14.51, 12.02], [14.57, 8.13, 3.97], [6.08, 12.73, 11.22], [15.11, 15.05, 15.17], [10.54, 1.1, 14.85], [10.35, 9.02, 12.15], [12.28, 3.53, 6.27], [13.93, 5.97, 2.4], [0.2, 9.15, 14.78], [7.41, 6.02, 10.1], [1.68, 4.24, 9.23], [13.78, 15.17, 2.43], [8.18, 0.47, 13.42], [6.34, 7.06, 12.41], [2.63, 3.13, 5.49], [2.74, 8.18, 11.69], [6.06, 9.43, 8.32], [13.53, 12.97, 14.16], [7.07, 11.64, 14.67], [8.83, 12.97, 12.74], [10.67, 4.75, 1.2], [1.19, 2.78, 1.76], [5.93, 9.02, 5.56], [14.78, 3.84, 13.63], [4.22, 1.38, 14.24], [12.5, 10.22, 7.4], [11.31, 12.43, 6.34], [4.11, 12.9, 7.44], [4.23, 0.73, 11.1], [9.25, 0.64, 6.21], [9.55, 15.19, 2.01]]}}, "density": {"method": "The volume that VASP's r²SCAN+rVV10 gave after the learned potential's quench.", "known_error": "It was about 4% under the measured density in 32 chalcogenide glasses and films.", "g_per_cm3": 5.56}, "thermal_conductivity": {"method": "Calculated by the harmonic theory of Allen and Feldman, in r²SCAN+rVV10 without spin, by our plane-wave PAW DFT code. That relaxed the cell's atoms again at its volume, to 0.003 eV/Å, and found its force constants by perturbation theory, at 300 eV and Γ. They were interpolated to 4×4×4 wavevectors. The long-ranged forces of the Born charges are left out in this cell, where the filled and empty levels at that k-point, which may be a defect's, lie within 0.5 eV, and the levels there are smeared by 0.05 eV. A mode's diffusivity sums its couplings to the others by the heat flux, and we gave that sum's delta function a Gaussian's standard deviation of 0.26 meV, which is four spacings of the lower half of the modes. The modes have Bose–Einstein statistics, and the structure is frozen at every temperature. Anharmonicity, the long free paths of sound waves, any electrons' heat and a film's interfaces are left out.", "known_error": "It usually reads low, and it failed its check on changes. For about 35 chalcogenide glasses and films at room temperature, it gave a median of about 0.75 of the measured value, and 0.6 to 1.15 for eight in ten. Most bulk selenides read about 0.7, as did Ge₂Sb₂Te₅, the best-measured film, while one laboratory's films and two Te-rich glasses mostly read high. It followed the changes among bulk Ge–Ga–Se glasses, but among like tellurides it did worse than assuming none. Other temperatures are unchecked, and many such glasses soften or crystallise below 600 K.", "cautions": ["Some of these results are doubtful; see the notes after them."], "at_300_k_w_per_m_k": 0.138, "along_x_y_and_z_at_300_k_w_per_m_k": [0.134, 0.146, 0.134], "by_temperature_w_per_m_k": {"100 K": 0.132, "150 K": 0.135, "200 K": 0.137, "250 K": 0.138, "300 K": 0.138, "400 K": 0.138, "500 K": 0.139, "600 K": 0.139}, "notes_on_the_results": {"cautions": ["In this cell, some interpolated modes away from Γ are imaginary, and are left out."]}}, "run_times": ["r²SCAN+rVV10 relaxation, perturbation theory and Allen–Feldman sums in our DFT code (100 atoms): 3,333 s on 16 vCPUs (AMD EPYC)."]}